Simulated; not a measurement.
{"formula": "CaPt2AlGe", "space_group": "P4/nmm", "property": "orbital make-up of the electronic states", "method": {"name": "r²SCAN, with Löwdin's projections of the states", "program": "our DFT code", "known_error": "In our tests on 61 crystals, our DFT code and VASP agreed within 0.05 eV on a centre and 1 point on a share nine times in ten, but another choice of orbitals often changes a share by 10 to 60% of itself, and typically moves a centre by 0.1 eV, or by 0.3 for an early metal's d and 0.7 for a metal's p."}, "notes": ["Our DFT code projects the states on free atoms' orbitals, made orthogonal by Löwdin's method, and our own script averages over energy, so counts and shares are approximate.", "A shell's centre is the mean energy of the middle 80% of its filled states, over all its element's atoms, and its marks are the means around their 10% and 90% points. Its count includes its share of the bonds, so a formally empty shell has one too.", "Energies are from the Fermi level, and states are counted down to −12 eV, or −17 for Al 3p, Ge 4s and Ge 4p. A shell may have gaps between its marks, so its centre is a mean and needn't be a level. Weight in a distant band can pull a mark far out, and the centre too.", "Densities of states are of both spins, and are converged to about 5%, except beside narrow peaks and in dips. Those at the Fermi level are averaged over about 0.1 eV, so beside a steep edge they take in its tail.", "The rest of the states lies in shells that aren't named, such as most elements' outer s, or in no orbital, as between the atoms. Most metals' empty p shells aren't projected on, so their neighbours' counts and shares take in part of that weight.", "The empty d shell of Ca is projected on for the shares, and not for the counts.", "The d shell of Ca is wide enough to take in part of the neighbours' states, so its weight at the Fermi level can be too high.", "These states are calculated without spin–orbit coupling, which would split Pt 5d."], "structure": {"origin_choice": 2, "cell": {"a": 4.137, "c": 10.807}, "sites": [["Ca", "2c", 0.25, 0.25, 0.2464], ["Pt", "2a", 0.75, 0.25, 0], ["Pt", "2c", 0.25, 0.25, 0.6349], ["Al", "2b", 0.75, 0.25, 0.5], ["Ge", "2c", 0.25, 0.25, 0.8654]], "relaxed_in": "r²SCAN", "starting_structure": "a calculated one from the Open Quantum Materials Database"}, "values": {"filled_shells": {"Pt 5d": {"electrons_per_atom": 9.1, "centre_eV": -4.03, "lower_mark_eV": -5.8, "upper_mark_eV": -2.3}, "Al 3p": {"electrons_per_atom": 2.3, "centre_eV": -3.69, "lower_mark_eV": -7.4, "upper_mark_eV": -0.4}, "Ge 4s": {"electrons_per_atom": 1.5, "centre_eV": -9.4, "lower_mark_eV": -11.1, "upper_mark_eV": -2.5}, "Ge 4p": {"electrons_per_atom": 3.1, "centre_eV": -4.04, "lower_mark_eV": -6.5, "upper_mark_eV": -0.7}}, "states_at_the_fermi_level_per_eV_per_atom": 0.56, "mean_states_per_eV_per_atom_in_ranges_from_the_fermi_level": {"−1.5 to 0 eV": 0.37, "−0.3 to 0 eV": 0.49, "0 to 0.3 eV": 0.53, "0 to 1.5 eV": 0.42}, "shares_at_the_fermi_level_percent": {"Pt 5d": 35, "Ge 4p": 20, "Al 3p": 17, "Ca 3d": 14, "Ge 4s": 2, "the rest": 12}, "states_at_the_fermi_level_per_eV_per_atom_of_its_element": {"Ca 3d": 0.39, "Pt 5d": 0.49, "Al 3p": 0.49, "Ge 4s": 0.044, "Ge 4p": 0.56}}, "ground_state": {"method": "r²SCAN", "program": "our DFT code", "energy_above_hull_meV_per_atom": 41, "magnetic_order": "none"}, "notes_on_the_results": {"notes": ["Within 1.5 eV of the Fermi level the density of states, per eV and atom and averaged over about 0.1 eV, is highest (0.56) at the Fermi level. It stays above half of that from −1.63 to +1.33 eV, which reaches beyond those 1.5 eV. Within 1.5 eV of the Fermi level it is lowest (0.26) at the upper end of that range."]}, "run_times": {"this_property": ["Our DFT code, r²SCAN single point with density of states, 2 runs (10 atoms, 324 k-points, 1,536-point k-mesh for the density of states): 15 to 18 s each on 16 vCPUs (AMD EPYC).", "Of these, the runs added for the analysis of the shells (methods run: r²SCAN) used 4.0 vCPU-minutes.", "Of these, the runs added for the analysis of the Fermi level (methods run: r²SCAN) used 4.8 vCPU-minutes.", "A calculation may also rest on runs that weren't added for it."]}}